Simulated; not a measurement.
{"formula": "N2H9InP2O8", "space_group": "Fdd2", "property": "Pockels effect", "method": {"name": "r²SCAN perturbation theory for χ⁽²⁾, the Raman tensors, the Born charges and the vibrations at Γ, in a clamped cell at 0 K and at low optical frequency", "program": "The DFT code, with our own scripts for combining those by Veithen, Gonze and Ghosez's formula", "known_error": "In our tests of χ⁽²⁾, from which the electrons' part follows, on 17 crystals with gaps over 1.5 eV in r²SCAN, a main entry was typically 15% from the one measured with infrared light and at worst 3 times it, in NaNO₂, and small entries were far rougher."}, "notes": ["The electrons' response keeps r²SCAN's own gap, which is about 4.8 eV on its k-mesh, though a mesh can miss the band edges. The electrons' part of r doesn't rest on the vibrations, and is given for its own best directions.", "The groups that contain hydrogen are held in one orientation here. In a real crystal such groups often turn or are disordered, which can average their share of the effect away.", "The remaining notes are on the crystal's structure and ground state.", "The gap in r²SCAN is typically 20 to 30% too narrow, by our tests."], "values": {"largest_r_pm_per_V": null, "largest_n3r_pm_per_V": null, "largest_n3r_over_the_permittivity_along_the_field_pm_per_V": null, "largest_electrons_part_pm_per_V": 0.6, "refractive_indices_for_light_polarised": {"along a": 1.634, "along b": 1.62, "along c": 1.616}}, "structure": {"cell": {"a": 9.055, "b": 17.662, "c": 9.842}, "sites": [["N", "16b", 0.0759, 0.101, 0], ["H", "8a", 0, 0, 0.7196], ["H", "16b", 0.0233, 0.3743, 0.5242], ["H", "16b", 0.0739, 0.0763, 0.905], ["H", "16b", 0.1606, 0.1395, -0.0059], ["H", "16b", 0.1474, 0.3107, 0.3232], ["In", "8a", 0, 0, 0.3567], ["P", "16b", 0.0339, 0.2989, 0.8758], ["O", "16b", 0.019, 0.1218, 0.3393], ["O", "16b", 0.0775, 0.2522, 0.751], ["O", "16b", 0.0806, 0.0538, 0.7248], ["O", "16b", 0.0905, 0.247, 0.4444]], "relaxed_in": "r²SCAN", "starting_structure": "a calculated one from the Materials Project"}, "ground_state": {"method": "r²SCAN", "program": "dft", "energy_above_hull_meV_per_atom": 0, "magnetic_order": "none"}, "notes_on_the_results": {"notes": ["No r is given. A vibration at Γ is imaginary, at 488i cm⁻¹, so in r²SCAN the crystal would distort, unless zero-point motion or heat holds it. The ions' response is given only at a minimum. That vibration's kinetic energy is 61% H, 23% P and 10% O. Moving the atoms along the vibration at 488i cm⁻¹ would lower the space group to Cc."]}, "run_times": {"this_property": ["r²SCAN DFPT Raman tensors and χ⁽²⁾ with their ground state (44 atoms, 9 k-points, 4×4×4 k-mesh for the density and further k-points of its own for the field's response): 55 s on 16 vCPUs (AMD EPYC).", "r²SCAN DFPT Γ-point phonons, permittivity and Born charges with their ground state (44 atoms, 32 k-points, further k-points of its own for the field's response): 1.9 min on 16 vCPUs (Intel Xeon).", "Together these used 45 vCPU-minutes."]}}